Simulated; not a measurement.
{"formula": "Li2CoGeS4", "space_group": "Pc", "property": "band gap", "method": {"name": "HSE06, without phonons or spin–orbit coupling", "program": "dft", "known_error": "In our tests on 44 magnetic insulators of 3d metals, HSE06 missed the measured gap, mostly an edge of absorption, by 0.7 eV on average, and was usually too wide."}, "notes": ["Whether the gap is direct is judged in the zone of the magnetic cell, which is twice as large as the crystal's primitive cell and folds its bands.", "HSE06 can open a false gap in a magnetic chalcogenide, pnictide or intermetallic compound of V, Cr, Fe, Co or Ni that is really a metal, or make a real gap far too wide: in one of our tests three times the measured one.", "Excitations within a partly filled d shell can absorb light far below this gap.", "The remaining notes are on the crystal's structure and ground state.", "r²SCAN can choose the wrong magnetic order, or give one to a crystal that really has none."], "values": {"band_gap_eV": 3.07, "gap_type": "indirect", "least_direct_gap_eV": 3.18}, "structure": {"cell": {"a": 6.215, "b": 6.517, "c": 9.993, "beta": 128.37}, "sites": [["Li", "2a", 0, 0.1587, 0], ["Li", "2a", 0.2518, 0.331, 0.7559], ["Co", "2a", 0.7422, 0.3227, 0.2477], ["Ge", "2a", 0.494, 0.1767, 0.5021], ["S", "2a", 0.1271, 0.1913, 0.4937], ["S", "2a", 0.3919, 0.3198, 0.2673], ["S", "2a", 0.6178, 0.1478, 0.0121], ["S", "2a", 0.8394, 0.3428, 0.7341]], "relaxed_in": "r²SCAN", "starting_structure": "a calculated one from the Materials Cloud three-dimensional crystals database, as copied in the data set Massive Atomic Diversity"}, "ground_state": {"method": "r²SCAN", "program": "dft", "energy_above_hull_meV_per_atom": 0, "band_gap_eV": 1.54, "magnetic_order": "antiferromagnetic"}, "run_times": {"this_property": ["HSE06 single point with band energies (32 atoms, 12 k-points, bands at 8 k-points, spin-polarised): 4.3 min on 16 vCPUs (AMD EPYC)."]}}